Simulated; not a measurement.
{"formula": "TiGeAs", "space_group": "P4/nmm", "property": "plasma frequency and Fermi velocity", "method": {"name": "r²SCAN", "program": "The DFT code and BoltzTraP2 26.3.1", "known_error": "In our tests on 28 metals, its plasma frequencies missed the measured ones by 13% in the median and were mostly too high, most of all in the magnets Fe and FeSn, at 1.7 and 2.6 times the measured."}, "notes": ["BoltzTraP2 interpolated the bands from 1260 irreducible k-points. The sums over the Fermi surface are at 300 K, without spin–orbit coupling. The plasma frequency is Drude's, unscreened. All electrons are taken to have one mean free path λ, which isn't calculated. Correlations that make electrons heavier are left out."], "values": {"plasma_frequency_eV": 4.77, "rms_fermi_velocity_1e5_m_per_s": 6.46, "resistivity_times_mean_free_path_1e-16_ohm_m2": 14.8, "lowest_plasma_frequency_eV": 2.25, "highest_plasma_frequency_eV": 5.62, "resistivity_times_mean_free_path_along_best_axis_1e-16_ohm_m2": 10.9, "resistivity_times_mean_free_path_along_worst_axis_1e-16_ohm_m2": 52.2}, "structure": {"origin_choice": 2, "cell": {"a": 3.544, "c": 7.92}, "sites": [["Ti", "2c", 0.25, 0.25, 0.2672], ["Ge", "2a", 0.75, 0.25, 0], ["As", "2c", 0.25, 0.25, 0.6154]], "relaxed_in": "r²SCAN", "starting_structure": "a calculated one from the Alexandria database"}, "ground_state": {"method": "r²SCAN", "program": "dft", "energy_above_hull_meV_per_atom": 129, "magnetic_order": "none"}, "notes_on_the_results": {"notes": ["The plasma frequency is 5.62 eV in the ab plane and 2.25 along c, with a root mean square of 4.77. On their own k-mesh, these sums have 0.35 states per eV and atom at the Fermi level.", "The resistivity times λ is 10.9 × 10⁻¹⁶ Ω m² in the ab plane and 52.2 along c, with a harmonic mean of 14.8."]}, "run_times": {"this_property": ["r²SCAN single point with band energies, 5 runs (6 atoms, 432 k-points): from 11 s (bands at 84 k-points) to 25 s (bands at 320 k-points) on 4 vCPUs (Intel Xeon), summing to 87 s.", "r²SCAN single point with band energies, 2 runs (6 atoms, 432 k-points): 5 s (bands at 476 k-points) and 17 s (bands at 1,260 k-points) on 16 vCPUs.", "BoltzTraP2, band interpolation and Boltzmann transport, 4 runs (6 atoms, 4 bands): from 4 s (84 irreducible k-points) to 11 s (1,260 irreducible k-points) on 4 vCPUs (AMD EPYC), summing to 23 s.", "Together these used 13 vCPU-minutes."]}}